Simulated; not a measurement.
{"formula": "TmCu3Mn4O12", "space_group": "Im-3", "property": "plasma frequency and Fermi velocity", "method": {"name": "r²SCAN+U (U = 3 eV on Cu and 1.7 eV on Mn)", "program": "Our DFT code and BoltzTraP2 26.3.1", "known_error": "In our tests on 28 metals, its plasma frequencies missed the measured ones by 13% in the median and were mostly too high, most of all in the magnets Fe and FeSn, at 1.7 and 2.6 times the measured."}, "notes": ["BoltzTraP2 interpolated the bands from 76 irreducible k-points. The sums over the Fermi surface are at 300 K, without spin–orbit coupling. The plasma frequency is Drude's, unscreened. All electrons are taken to have one mean free path λ, which isn't calculated. Correlations that make electrons heavier are left out.", "These figures depend on the U, and this method can leave a real Mott insulator metallic.", "These are the figures of the magnetic order that is given, and can change much with that order.", "The remaining notes are on the crystal's structure and ground state.", "Tm is calculated as trivalent, with its 4f electrons held in the core, so their moment and levels are left out. Its PAW file is pslibrary's, regenerated with an added f projector that was set by agreement with VASP.", "r²SCAN+U can choose the wrong magnetic order, or give one to a crystal that really has none."], "caution": "The crystal's structure or ground state is in some doubt; see the notes after the results.", "structure": {"cell": {"a": 7.241}, "sites": [["Tm", "2a", 0, 0, 0], ["Cu", "6b", 0, 0.5, 0.5], ["Mn", "8c", 0.25, 0.25, 0.25], ["O", "24g", 0, 0.1772, 0.2959]], "relaxed_in": "r²SCAN+U (U = 3 eV on Cu and 1.7 eV on Mn)", "starting_structure": "a calculated one from the Materials Project"}, "values": {"plasma_frequency_eV": 2.04, "rms_fermi_velocity_1e5_m_per_s": 3.33, "resistivity_times_mean_free_path_1e-16_ohm_m2": 41.7, "spin_polarisation_of_current_percent": 100}, "ground_state": {"method": "r²SCAN+U", "program": "our DFT code", "energy_above_hull_meV_per_atom": 12, "magnetic_order_without_4f_moments": "ferrimagnetic"}, "notes_on_the_results": {"notes": ["The mean plasma frequency is 2.04 eV for the majority spin and 0.00 eV for the minority spin, which add in squares. In these sums the two spins have 0.14 and 0.00 states per eV and atom. With one relaxation time, the current's spin polarisation is 100%, in favour of the majority spin.", "The remaining notes are on the crystal's structure and ground state.", "The ground state's Fermi level lies about 0.6 eV above a gap of about 0.4 eV, with 1 electron between them for every 20 atoms.", "The crystal comes out as a metal with its U, which suits insulators: a U favours moments, and an order of charges or orbitals that would open a gap can be missed."]}, "run_times": {"this_property": ["Our DFT code, r²SCAN+U single point with band energies, 3 runs (20 atoms, 8×8×8 k-mesh, spin-polarised): from 16 s (bands at 35 k-points) to 65 s (bands at 320 k-points) on 16 vCPUs (AMD EPYC), summing to 1.7 min.", "BoltzTraP2, band interpolation and Boltzmann transport, 2 runs (20 atoms, 5 bands): 2 s (35 irreducible k-points) and 2 s (76 irreducible k-points) on 4 vCPUs (Intel Xeon).", "Together these used 27 vCPU-minutes."]}}